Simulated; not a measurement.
{"formula": "AgBiTe2", "space_group": "Pnma", "property": "electric field gradients and quadrupole couplings", "method": {"name": "r²SCAN+rVV10", "program": "dft", "known_error": "In our tests on 74 crystals, 83 quadrupole couplings of various elements lay typically 10% from the measured ones, and within 25% four times in five, though small ones can be far off."}, "notes": ["The gradients are for atoms at rest. Vzz is the tensor's principal value of largest size. A coupling is the size of eQVzz/h, for the isotope's tabulated quadrupole moment Q (Stone, IAEA, INDC(NDS)-0833, 2021, and for Bi arXiv:2503.19488). A site's number counts its element's sites in the structure's order. The gradients are calculated with harder PAW data than usual, which can change the gradients at elements other than Bi by about a tenth.", "Spin–orbit coupling is left out, which can move the gradients at and beside Bi and Te. In our tests it moved some heavy elements' by next to nothing, and Bi's in Bi₂Se₃ by over half.", "The remaining notes are on the crystal's structure and ground state.", "The ground state's band edges weren't searched for again with spin–orbit coupling, so its gap with that may be too wide. The ground state's two gaps alone don't show whether spin–orbit coupling has inverted the bands.", "r²SCAN+rVV10 puts Cu's and Ag's filled d levels too high, so such a compound's gap is typically 0.6 to 1.1 eV too narrow, and can close.", "With spin–orbit coupling a gap in r²SCAN+rVV10 is usually too narrow, unless the bands are inverted, so it needn't be nearer the real one than the gap without."], "caution": "The crystal's structure or ground state is in some doubt; see the notes after the results.", "values": {"sites": {"Ag": {"Vzz_1e21_V_per_m2": -6.74, "asymmetry": 0.13}, "Bi": {"Vzz_1e21_V_per_m2": -10.2, "asymmetry": 0.79, "Vzz_axis": "at 17° to its shortest bond (to Te)", "isotope": "209Bi", "quadrupole_coupling_size_MHz": 104, "highest_NQR_line_MHz": 16.5}, "Te1": {"Vzz_1e21_V_per_m2": 19.7, "asymmetry": 0.61}, "Te2": {"Vzz_1e21_V_per_m2": -8.64, "asymmetry": 0.61}}}, "structure": {"cell": {"a": 7.463, "b": 4.492, "c": 15.37}, "sites": [["Ag", "4c", 0.253, 0.25, 0.2072], ["Bi", "4c", 0.25, 0.25, 0.9827], ["Te", "4c", 0.0943, 0.25, 0.6149], ["Te", "4c", 0.4098, 0.25, 0.3678]], "relaxed_in": "r²SCAN+rVV10", "starting_structure": "a calculated one from the Alexandria database"}, "ground_state": {"method": "r²SCAN+rVV10", "program": "dft", "energy_above_hull_meV_per_atom": 62, "magnetic_order": "none"}, "notes_on_the_results": {"notes": ["By Löwdin's projections, Bi's p orbital along the axis of Vzz holds 0.87 electrons, and the two across it 0.86 each on average. These counts move charge from anions to cations, so they compare only between sites with like neighbours, and to about 0.03 electron. In our tests an imbalance of under 0.2 electron followed the gradient poorly.", "The remaining notes are on the crystal's structure and ground state.", "The crystal's relaxation moved far from the starting structure.", "Another structure of this formula, one from the Materials Project in space group R-3m, lies 49 meV per atom below the crystal."]}, "run_times": {"this_property": ["r²SCAN+rVV10 single point with electric field gradients (16 atoms, 80 k-points, 800 eV cutoff): 41 s on 16 vCPUs (Intel Xeon).", "r²SCAN+rVV10 single point (16 atoms, 80 k-points): 28 s on 16 vCPUs (Intel Xeon).", "Together these used 18 vCPU-minutes."]}}